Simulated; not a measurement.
{"formula": "Ni8Sn2Ge", "space_group": "Immm", "property": "electric field gradients and quadrupole couplings", "method": {"name": "r²SCAN", "program": "our DFT code", "known_error": "In our tests on 74 crystals, 83 quadrupole couplings of various elements lay typically 10% from the measured ones, and within 25% four times in five, though small ones can be far off."}, "notes": ["The gradients are for atoms at rest. Vzz is the tensor's principal value of largest size. A coupling is the size of eQVzz/h, for the isotope's tabulated quadrupole moment Q (Stone, IAEA, INDC(NDS)-0833, 2021). A site's number counts its element's sites in the structure's order.", "Spin–orbit coupling is left out, which can move the gradients at and beside Sn. In our tests it moved some heavy elements' by next to nothing, and Bi's in Bi₂Se₃ by over half."], "caution": "Some of these results are doubtful; see the notes after them.", "structure": {"cell": {"a": 4.195, "b": 5.388, "c": 12.515}, "sites": [["Ni", "4g", 0, 0.2371, 0], ["Ni", "4i", 0, 0, 0.1763], ["Ni", "8l", 0, 0.2501, 0.3538], ["Sn", "4j", 0.5, 0, 0.324], ["Ge", "2b", 0, 0.5, 0.5]], "relaxed_in": "r²SCAN", "starting_structure": "a calculated one from the Alexandria database"}, "values": {"sites": {"Ni1": {"Vzz_1e21_V_per_m2": -1.06, "asymmetry": 0.54, "isotope": "61Ni", "quadrupole_coupling_size_MHz": 4.14, "highest_NQR_line_MHz": 2.17}, "Ni2": {"Vzz_1e21_V_per_m2": -0.99, "asymmetry": 0.54, "isotope": "61Ni", "quadrupole_coupling_size_MHz": 3.87, "highest_NQR_line_MHz": 2.03}, "Ni3": {"Vzz_1e21_V_per_m2": 0.58, "asymmetry": 0.89, "isotope": "61Ni", "quadrupole_coupling_size_MHz": 2.27, "highest_NQR_line_MHz": 1.28}, "Sn": {"Vzz_1e21_V_per_m2": -4.02, "asymmetry": 0.3}, "Ge": {"Vzz_1e21_V_per_m2": 7.23, "asymmetry": 0.15, "Vzz_axis": "along a", "isotope": "73Ge", "quadrupole_coupling_size_MHz": 34.3, "highest_NQR_line_MHz": 5.7}}}, "ground_state": {"method": "r²SCAN", "program": "our DFT code", "energy_above_hull_meV_per_atom": 94, "magnetic_order": "none"}, "notes_on_the_results": {"notes": ["By Löwdin's projections, Ge's p orbital along the axis of Vzz holds 1.07 electrons, and the two across it 1.11 each on average. These counts move charge from anions to cations, so they compare only between sites with like neighbours, and to about 0.03 electron. In our tests an imbalance of under 0.2 electron followed the gradient poorly.", "The gradient at Ni1, Ni2 and Ni3 is less sure than the known error says. In our repeats of gradients over 0.3 × 10²¹ V/m² that passed our other checks, our DFT code's and VASP's sizes differed by over a quarter at 17 of 48 sites of Ni and 12 of 44 of Ir, against 4% of all others.", "At Ni1, Ni2, Ni3 and Sn, a coarser mesh of k-points may change the gradient by up to a quarter, or by 0.04 × 10²¹ V/m² where it is small.", "Where the asymmetry is near 1, Vzz's sign and axis say little."]}, "run_times": {"this_property": ["Our DFT code, r²SCAN single point with electric field gradients (11 atoms, 1,296 k-points): 16 s on 16 vCPUs (Intel Xeon).", "Our DFT code, r²SCAN single point with electric field gradients (11 atoms, 576 k-points): 58 s on 4 vCPUs (Intel Xeon).", "Our DFT code, r²SCAN single point (11 atoms, 576 k-points): 93 s on 4 vCPUs (Intel Xeon).", "Together these used 14 vCPU-minutes."]}}